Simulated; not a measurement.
{"formula": "CsTaCl2F4", "space_group": "P4_2/mcm", "property": "effective masses", "method": {"name": "r²SCAN without spin–orbit coupling or phonons, as the bare bands' conductivity masses, averaged over each edge's carriers at 300 K", "program": "The DFT code and BoltzTraP2 26.3.1"}, "notes": ["A carrier's mass is the harmonic mean over directions.", "The distance to the next band is the least at one k-point, among the states within 0.1 eV of the edge.", "Spin–orbit coupling on its heavy atoms can change the masses markedly.", "Values are capped at 50 mₑ. A heavier mass is only rough, and the interpolation's noise can make it far too light.", "The remaining notes are on the crystal's structure and ground state.", "The gap of a halide in r²SCAN is typically 25 to 35% too narrow, by our tests.", "With spin–orbit coupling a gap in r²SCAN is usually too narrow, so it needn't be nearer the real one than the gap without."], "caution": "Some of these results are doubtful; see the notes after them.", "structure": {"cell": {"a": 5.847, "c": 11.959}, "sites": [["Cs", "2b", 0, 0, 0.25], ["Ta", "2c", 0.5, 0.5, 0], ["Cl", "4i", 0.2136, 0.2136, 0], ["F", "8o", 0.3381, 0.3381, 0.3871]], "relaxed_in": "r²SCAN", "starting_structure": "a calculated one, made by putting other elements into a structure from the Materials Project or the Crystallography Open Database and relaxing it with the learned potential PET-OMat"}, "values": {"electron_mass_mₑ": 16, "electron_masses_by_direction_mₑ": {"in the ab plane": 14, "along c": 24}, "electron_density_of_states_mass_mₑ": 17, "effective_density_of_conduction_states_at_300_K_per_cm3": 1.7e+21, "conduction_bottom_at": "X", "distance_to_the_next_conduction_band_eV": 0.0, "hole_mass_mₑ": 8.4, "hole_masses_by_direction_mₑ": {"in the ab plane": 5.6, "along c": "over 50"}, "hole_density_of_states_mass_mₑ": 19, "effective_density_of_valence_states_at_300_K_per_cm3": 2e+21, "valence_top_at": "M", "distance_to_the_next_valence_band_eV": 0.0}, "ground_state": {"method": "r²SCAN", "program": "dft", "energy_above_hull_meV_per_atom": 26, "magnetic_order": "none"}, "notes_on_the_results": {"notes": ["Holes, whose edge lies at M: 5.61 mₑ in the ab plane and over 1000 along c, with a harmonic mean of 8.39. Their density-of-states mass, with all bands and valleys, is 18.8 mₑ. Two bands meet at the edge, to within 5 meV.", "HSE06 puts the valence top at Z, so the holes' masses may differ from these."], "on_the_method": {"known_error": "We have no test on bands as narrow as its electrons' and holes', whose masses depend strongly on the functional, and whose real carriers often hop as small polarons."}}, "run_times": {"this_property": ["r²SCAN single point with band energies, 2 runs (16 atoms, 32 k-points): 11 s (bands at 1 k-point) and 20 s (bands at 24 k-points) on 4 vCPUs (Intel Xeon).", "r²SCAN single point with band energies, 4 runs (16 atoms, 32 k-points): from 6 s (bands at 127 k-points) to 32 s (bands at 320 k-points) on 16 vCPUs, summing to 74 s.", "BoltzTraP2, band interpolation and Boltzmann transport (16 atoms, 14 bands, 362 irreducible k-points): 5 s on 4 vCPUs (AMD EPYC).", "Together these used 22 vCPU-minutes."]}}